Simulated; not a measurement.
{"formula": "NdScO3", "space_group": "Pnma", "property": "formation and cohesive energy", "units": {"formation energy": "eV per atom"}, "notes": ["The measured volume is a single paper's, mostly at room temperature, and other papers' can differ from it by 1 or 2%.", "These energies are for 0 K, without zero-point motion, and without spin–orbit coupling unless their method names it.", "The starting structure is a measured one from the Crystallography Open Database, with 20 atoms in the primitive cell.", "Our PAW files hold the 4f electrons of Nd in the core, as those of a trivalent ion, so its 4f moments and levels are left out unless a method treats that shell by name.", "A method without structure_from relaxed the crystal itself. Its time sums all of its runs on this crystal, with any search of magnetic orders. A method with structure_from starts from that ground state, whose runs its time leaves out, and so does one with relaxed_again_from, which then relaxes the crystal by its own method. Runs on elements and free atoms, which many crystals share, are mostly left out too. Machines differ, so like runs' times can differ severalfold. K-points are counted before symmetry."], "calculated": {"the local density approximation": [{"method": "LDA", "program": "our DFT code", "notes": ["Its PAW files were made for PBE, and in tests two programs' LDA formation energies typically differed by 0.01 eV per atom, and by 0.02 in oxides."], "values": {"formation energy": -3.836}, "volume_above_measured_percent": -3.8, "vCPU_hours": 0.12, "longest_run": "Our DFT code, LDA relaxation (20 atoms, 36 k-points, 6 steps): 40 s on 4 vCPUs (Intel Xeon)"}], "GGAs": [{"method": "BLYP", "program": "our DFT code", "values": {"formation energy": -3.6}, "volume_above_measured_percent": 5.4, "vCPU_hours": 0.14, "longest_run": "Our DFT code, BLYP relaxation (20 atoms, 36 k-points, 6 steps): 46 s on 4 vCPUs (Intel Xeon)"}, {"method": "PBE", "program": "VASP 6.6.1", "values": {"formation energy": -3.468}, "volume_above_measured_percent": 2.2}, {"method": "PBE", "program": "our DFT code", "values": {"formation energy": -3.454}, "volume_above_measured_percent": 2.4, "vCPU_hours": 0.074, "longest_run": "Our DFT code, PBE relaxation (20 atoms, 36 k-points, 6 steps): 19 s on 4 vCPUs (AMD EPYC)"}, {"method": "PBEsol", "program": "our DFT code", "values": {"formation energy": -3.554}, "volume_above_measured_percent": -1.2, "vCPU_hours": 0.13, "longest_run": "Our DFT code, PBEsol relaxation (20 atoms, 36 k-points, 6 steps): 43 s on 4 vCPUs (Intel Xeon)"}, {"method": "PBEsol", "program": "VASP 6.6.1", "values": {"formation energy": -3.572}, "volume_above_measured_percent": -1.3}, {"method": "revPBE", "program": "our DFT code", "values": {"formation energy": -3.289}, "volume_above_measured_percent": 4.3, "vCPU_hours": 0.12, "longest_run": "Our DFT code, revPBE relaxation (20 atoms, 36 k-points, 6 steps): 41 s on 4 vCPUs (AMD EPYC)", "notes_on_the_results": {"notes": ["Its formation energy is from double hcp Nd (space group P6_3/mmc), hcp Sc (space group P6_3/mmc, ferromagnetic in revPBE, unlike the real metal) and O₂ molecules."]}}, {"method": "RPBE", "program": "our DFT code", "values": {"formation energy": -3.271}, "volume_above_measured_percent": 5.1, "vCPU_hours": 0.17, "longest_run": "Our DFT code, RPBE relaxation (20 atoms, 36 k-points, 7 steps): 58 s on 4 vCPUs (Intel Xeon)", "notes_on_the_results": {"notes": ["Its formation energy is from double hcp Nd (space group P6_3/mmc), hcp Sc (space group P6_3/mmc, ferromagnetic in RPBE, unlike the real metal) and O₂ molecules."]}}], "GGAs with dispersion forces": [{"method": "BEEF-vdW", "program": "VASP 6.6.1", "values": {"formation energy": -3.521}, "volume_above_measured_percent": 3.1, "notes_on_the_results": {"notes": ["Its formation energy is from double hcp Nd (space group P6_3/mmc), hcp Sc (space group P6_3/mmc, ferromagnetic in BEEF-vdW, unlike the real metal) and O₂ molecules."]}}, {"method": "optB86b-vdW", "program": "VASP 6.6.1", "values": {"formation energy": -3.704}, "volume_above_measured_percent": 0.2}, {"method": "optB88-vdW", "program": "VASP 6.6.1", "values": {"formation energy": -3.795}, "volume_above_measured_percent": 1.2}, {"method": "PBE+D3", "program": "our DFT code", "values": {"formation energy": -3.553}, "volume_above_measured_percent": 0.4, "vCPU_hours": 0.088, "longest_run": "Our DFT code, PBE+D3 relaxation (20 atoms, 36 k-points, 7 steps): 22 s on 4 vCPUs (AMD EPYC)"}, {"method": "rev-vdW-DF2", "program": "VASP 6.6.1", "values": {"formation energy": -3.689}, "volume_above_measured_percent": 0.4}, {"method": "revPBE+D3", "program": "our DFT code", "values": {"formation energy": -3.484}, "volume_above_measured_percent": 0.4, "vCPU_hours": 0.14, "longest_run": "Our DFT code, revPBE+D3 relaxation (20 atoms, 36 k-points, 6 steps): 43 s on 4 vCPUs (Intel Xeon)"}, {"method": "rVV10", "program": "VASP 6.6.1", "values": {"formation energy": -3.705}, "volume_above_measured_percent": 3.2}, {"method": "vdW-DF-cx", "program": "VASP 6.6.1", "values": {"formation energy": -3.648}, "volume_above_measured_percent": -0.7}, {"method": "vdW-DF2", "program": "VASP 6.6.1", "values": {"formation energy": -3.836}, "volume_above_measured_percent": 6.9}, {"method": "vdW-DF3-opt2", "program": "VASP 6.6.1", "values": {"formation energy": -3.726}, "volume_above_measured_percent": 0.0}], "meta-GGAs": [{"method": "LAK", "program": "VASP 6.6.1", "values": {"formation energy": -3.791}, "volume_above_measured_percent": 2.9, "notes_on_the_results": {"notes": ["Its formation energy is from double hcp Nd (space group P6_3/mmc, with weak antiferromagnetic 5d moments in LAK), hcp Sc (space group P6_3/mmc, ferromagnetic in LAK, unlike the real metal) and O₂ molecules."]}}, {"method": "MS2", "program": "VASP 6.6.1", "values": {"formation energy": -3.598}, "volume_above_measured_percent": -0.4, "notes_on_the_results": {"notes": ["Its formation energy is from double hcp Nd (space group P6_3/mmc), hcp Sc (space group P6_3/mmc, ferromagnetic in MS2, unlike the real metal) and O₂ molecules."]}}, {"method": "revTPSS", "program": "VASP 6.6.1", "notes": ["In our tests this functional took one or more elements, which it isn't run on, to energies that seem too low by over 0.1 eV per atom. A compound could do the same."], "values": {"formation energy": -3.547}, "volume_above_measured_percent": 0.6}, {"method": "r²SCAN", "program": "our DFT code", "values": {"formation energy": -3.789}, "volume_above_measured_percent": 0.5, "vCPU_hours": 0.17, "longest_run": "Our DFT code, r²SCAN relaxation (20 atoms, 36 k-points, 7 steps): 43 s on 4 vCPUs (AMD EPYC)", "notes_on_the_results": {"notes": ["Its formation energy is from double hcp Nd (space group P6_3/mmc), hcp Sc (space group P6_3/mmc, ferromagnetic in r²SCAN, unlike the real metal; the moments lower it by about 40 meV per atom) and O₂ molecules."]}}, {"method": "r²SCAN", "program": "VASP 6.6.1", "values": {"formation energy": -3.804}, "volume_above_measured_percent": 0.4, "notes_on_the_results": {"notes": ["Its formation energy is from double hcp Nd (space group P6_3/mmc), hcp Sc (space group P6_3/mmc, ferromagnetic in r²SCAN, unlike the real metal; the moments lower it by about 40 meV per atom) and O₂ molecules."]}}, {"method": "r²SCAN+D3", "program": "our DFT code", "values": {"formation energy": -3.84}, "volume_above_measured_percent": -0.4, "vCPU_hours": 0.2, "longest_run": "Our DFT code, r²SCAN+D3 relaxation (20 atoms, 36 k-points, 7 steps): 68 s on 4 vCPUs (Intel Xeon)", "notes_on_the_results": {"notes": ["Its formation energy is from double hcp Nd (space group P6_3/mmc), hcp Sc (space group P6_3/mmc, ferromagnetic in r²SCAN+D3, unlike the real metal; the moments lower it by about 40 meV per atom) and O₂ molecules."]}}, {"method": "r²SCAN+D4", "program": "our DFT code", "values": {"formation energy": -3.85}, "volume_above_measured_percent": -0.2, "vCPU_hours": 0.2, "longest_run": "Our DFT code, r²SCAN+D4 relaxation (20 atoms, 36 k-points, 7 steps): 67 s on 4 vCPUs (Intel Xeon)", "notes_on_the_results": {"notes": ["Its formation energy is from double hcp Nd (space group P6_3/mmc), hcp Sc (space group P6_3/mmc, ferromagnetic in r²SCAN+D4, unlike the real metal; the moments lower it by about 40 meV per atom) and O₂ molecules."]}}, {"method": "r²SCAN+rVV10", "program": "our DFT code", "values": {"formation energy": -3.856}, "volume_above_measured_percent": -0.3, "vCPU_hours": 0.24, "longest_run": "Our DFT code, r²SCAN+rVV10 single point (20 atoms, 36 k-points, spin-polarised): 57 s on 4 vCPUs (Intel Xeon)", "notes_on_the_results": {"notes": ["Its formation energy is from double hcp Nd (space group P6_3/mmc), hcp Sc (space group P6_3/mmc, ferromagnetic in r²SCAN+rVV10, unlike the real metal; the moments lower it by about 40 meV per atom) and O₂ molecules."]}}, {"method": "SCAN", "program": "VASP 6.6.1", "values": {"formation energy": -3.834}, "volume_above_measured_percent": -0.3, "notes_on_the_results": {"notes": ["Its formation energy is from double hcp Nd (space group P6_3/mmc), hcp Sc (space group P6_3/mmc, ferromagnetic in SCAN, unlike the real metal) and O₂ molecules."]}}], "hybrid functionals": [{"method": "B3LYP", "program": "our DFT code", "values": {"formation energy": -3.81}, "volume_above_measured_percent": 2.8, "vCPU_hours": 1.2, "longest_run": "Our DFT code, B3LYP relaxation (20 atoms, 18 k-points, 6 steps): 3.1 min on 16 vCPUs (AMD EPYC)", "notes_on_the_results": {"notes": ["Its formation energy is from double hcp Nd (space group P6_3/mmc), hcp Sc (space group P6_3/mmc, ferromagnetic in the lowest state that our search found in B3LYP, unlike the real metal) and O₂ molecules."]}}, {"method": "HSE06", "program": "our DFT code", "values": {"formation energy": -3.631}, "volume_above_measured_percent": 0.0, "vCPU_hours": 1.1, "longest_run": "Our DFT code, HSE06 relaxation (20 atoms, 18 k-points, 4 steps): 2.2 min on 16 vCPUs (AMD EPYC)", "notes_on_the_results": {"notes": ["Its formation energy is from double hcp Nd (space group P6_3/mmc), hcp Sc (space group P6_3/mmc, ferromagnetic in the lowest state that our search found in HSE06, unlike the real metal; the moments lower it by about 60 meV per atom) and O₂ molecules."]}}, {"method": "HSE06+D3", "program": "our DFT code", "values": {"formation energy": -3.743}, "volume_above_measured_percent": -2.5, "vCPU_hours": 1.0, "longest_run": "Our DFT code, HSE06+D3 relaxation (20 atoms, 18 k-points, 6 steps): 1.9 min on 16 vCPUs (AMD EPYC)", "notes_on_the_results": {"notes": ["Its formation energy is from double hcp Nd (space group P6_3/mmc), hcp Sc (space group P6_3/mmc, ferromagnetic in the lowest state that our search found in HSE06+D3, unlike the real metal; the moments lower it by about 60 meV per atom) and O₂ molecules."]}}, {"method": "HSEsol", "program": "our DFT code", "values": {"formation energy": -3.732}, "volume_above_measured_percent": -2.3, "vCPU_hours": 1.3, "longest_run": "Our DFT code, HSEsol relaxation (20 atoms, 18 k-points, 6 steps): 3.3 min on 16 vCPUs (Intel Xeon)", "notes_on_the_results": {"notes": ["Its formation energy is from double hcp Nd (space group P6_3/mmc), hcp Sc (space group P6_3/mmc, ferromagnetic in the lowest state that our search found in HSEsol, unlike the real metal) and O₂ molecules."]}}, {"method": "PBE0", "program": "our DFT code", "values": {"formation energy": -3.658}, "volume_above_measured_percent": 0.1, "vCPU_hours": 0.99, "longest_run": "Our DFT code, PBE0 relaxation (20 atoms, 18 k-points, 4 steps): 2.2 min on 16 vCPUs (Intel Xeon)", "notes_on_the_results": {"notes": ["Its formation energy is from double hcp Nd (space group P6_3/mmc), hcp Sc (space group P6_3/mmc, ferromagnetic in the lowest state that our search found in PBE0, unlike the real metal) and O₂ molecules."]}}, {"method": "r²SCAN0", "program": "our DFT code", "values": {"formation energy": -3.88}, "volume_above_measured_percent": -0.7, "vCPU_hours": 2.1, "longest_run": "Our DFT code, r²SCAN0 relaxation (20 atoms, 18 k-points, 6 steps): 5.1 min on 16 vCPUs (Intel Xeon)", "notes_on_the_results": {"notes": ["Its formation energy is from double hcp Nd (space group P6_3/mmc), hcp Sc (space group P6_3/mmc, ferromagnetic in the lowest state that our search found in r²SCAN0, unlike the real metal) and O₂ molecules."]}}, {"method": "r²SCANh", "program": "our DFT code", "values": {"formation energy": -3.826}, "volume_above_measured_percent": 0.0, "vCPU_hours": 1.0, "longest_run": "Our DFT code, r²SCANh relaxation (20 atoms, 18 k-points, 4 steps): 2.1 min on 16 vCPUs (Intel Xeon)", "notes_on_the_results": {"notes": ["Its formation energy is from double hcp Nd (space group P6_3/mmc), hcp Sc (space group P6_3/mmc, ferromagnetic in the lowest state that our search found in r²SCANh, unlike the real metal; the moments lower it by about 75 meV per atom) and O₂ molecules."]}}]}, "without_a_value": [{"methods": ["HSE06 in VASP"], "why": "Our set-up doesn't run it."}, {"methods": ["AM05 in VASP"], "why": "It ran, and gave no value of this that we count. Its report says: Elemental O couldn't be calculated in AM05, so there is no formation energy."}, {"methods": ["r²SCAN in ABINIT"], "why": "Our set-up doesn't run it."}, {"methods": ["r²SCAN-L in VASP"], "why": "Our set-up doesn't run it."}, {"methods": ["OFR2 in VASP"], "why": "Our set-up doesn't run it."}]}